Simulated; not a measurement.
{"formula": "Sr2MgAg3", "space_group": "Cm", "property": "plasma frequency and Fermi velocity", "method": {"name": "r²SCAN", "program": "The DFT code and BoltzTraP2 26.3.1", "known_error": "In our tests on 28 metals, its plasma frequencies missed the measured ones by 13% in the median and were mostly too high, most of all in the magnets Fe and FeSn, at 1.7 and 2.6 times the measured."}, "notes": ["BoltzTraP2 interpolated the bands from 2654 irreducible k-points. The sums over the Fermi surface are at 300 K, without spin–orbit coupling. The plasma frequency is Drude's, unscreened. All electrons are taken to have one mean free path λ, which isn't calculated. Correlations that make electrons heavier are left out."], "values": {"plasma_frequency_eV": 4.48, "rms_fermi_velocity_1e5_m_per_s": 6.52, "resistivity_times_mean_free_path_1e-16_ohm_m2": 16.7, "lowest_plasma_frequency_eV": 3.84, "highest_plasma_frequency_eV": 5.16, "resistivity_times_mean_free_path_along_best_axis_1e-16_ohm_m2": 13.1, "resistivity_times_mean_free_path_along_worst_axis_1e-16_ohm_m2": 21.5}, "structure": {"cell": {"a": 11.306, "b": 4.806, "c": 7.89, "beta": 131.73}, "sites": [["Sr", "2a", 0, 0, 0], ["Sr", "2a", 0.1066, 0, 0.6122], ["Mg", "2a", 0.3859, 0, 0.2152], ["Ag", "2a", 0.3931, 0, 0.5931], ["Ag", "2a", 0.7116, 0, 0.4013], ["Ag", "2a", 0.715, 0, 0.0209]], "relaxed_in": "r²SCAN", "starting_structure": "a calculated one from the Alexandria database"}, "ground_state": {"method": "r²SCAN", "program": "dft", "energy_above_hull_meV_per_atom": 34, "magnetic_order": "none"}, "notes_on_the_results": {"notes": ["The plasma frequency is 5.16 eV along b, 4.33 at 14° from c and 3.84 at 14° from the normal to the bc plane, with a root mean square of 4.48. On their own k-mesh, these sums have 0.48 states per eV and atom at the Fermi level.", "The resistivity times λ is 13.1 × 10⁻¹⁶ Ω m² along b, 17.4 at 12° from c and 21.5 at 12° from the normal to the bc plane, with a harmonic mean of 16.7."]}, "run_times": {"this_property": ["r²SCAN single point with band energies (6 atoms, 288 k-points, bands at 137 k-points): 40 s on 4 vCPUs (AMD EPYC).", "r²SCAN single point with band energies, 7 runs (6 atoms, 288 k-points): from 20 s (bands at 352 k-points) to 34 s (bands at 1,327 k-points) on 16 vCPUs (AMD EPYC), summing to 3.0 min.", "BoltzTraP2, band interpolation and Boltzmann transport, 4 runs (6 atoms, 4 bands): from 5 s (137 irreducible k-points) to 34 s (2,654 irreducible k-points) on 4 vCPUs (Intel Xeon), summing to 54 s.", "Together these used 55 vCPU-minutes."]}}